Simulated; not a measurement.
{"formula": "YFe2Al2C", "space_group": "P4/mmm", "property": "optical response and colour of a metal", "method": {"name": "r²SCAN", "program": "dft", "known_error": "In our tests on 21 metals, its reflectance near 633 nm missed the measured one by 4 percentage points in the median, but by 19 to 28 in copper, TiN and AuAl₂, and in an earlier test by 38 in VN."}, "notes": ["The spectrum is that of independent particles, without local fields or spin–orbit coupling. The free electrons' damping isn't calculated, but taken as 0.1 eV. The transitions between bands are smeared by 0.1 eV, and their lifetimes, which would smooth peaks and dips, are left out.", "A reflectance is a flat surface's at normal incidence, and the colour is that of its mirror reflection in daylight. They and ε are means over polarisations. The film is free-standing and has that mean ε, and the sunlight is AM1.5G. The sphere is far smaller than the wavelength, and a value for a range is a mean over photon energy.", "These are the figures of the magnetic order that is given, and can change much with that order. The plasma energy and colour can be far off if the moments are false. Its magnetic order, with its orbitals, has less symmetry than the structure, and so adds to any difference between polarisations. Domains, or warmth, would average that part out.", "The lowest plasmon is taken as the first energy at which ε₁ rises through zero with an ε₂ under 2, or under 5 if that zero is sharp. The strongest peak of energy loss can lie far higher. Over 8 eV ε₁ often grazes zero, so the plasmon can be many eV wide, and another zero could have counted. Its energy hasn't been tested against measurement.", "The remaining notes are on the crystal's structure and ground state.", "r²SCAN puts the magnetic metals Cr, Fe and Co too low in energy beside many of their compounds, so one that has been made can seem unstable, most of all where that element is among its competing phases.", "r²SCAN can give a metal moments that are too large, or that the real one lacks, and can choose the wrong order."], "caution": "The crystal's structure or ground state is in some doubt; see the notes after the results.", "structure": {"cell": {"a": 3.924, "c": 5.519}, "sites": [["Y", "1a", 0, 0, 0], ["Fe", "2e", 0, 0.5, 0.5], ["Al", "2h", 0.5, 0.5, 0.2316], ["C", "1b", 0, 0, 0.5]], "relaxed_in": "r²SCAN", "starting_structure": "a calculated one from the Alexandria database"}, "values": {"unscreened_plasma_energy_of_free_electrons_eV": 3.08, "polarisation_of_plasmon_and_onset": "across c", "lowest_plasmon_eV": 16.18, "interband_onset_eV": null, "reflectance_percent": {"450 nm": 40, "550 nm": 42, "633 nm": 47, "650 nm": 48}, "permittivity_at_633_nm": {"ε1": 0.47, "ε2": 14}, "interband_ε2": {"0.5 eV": 51, "0.75 eV": 39, "1 eV": 31, "1.25 eV": 24, "1.5 eV": 19, "2 eV": 13, "3 eV": 11, "5 eV": 9.1}, "colour_CIELAB": {"L*": 72, "a*": 2, "b*": 2, "C*": 3}, "sunlight_absorbed_by_an_opaque_piece_percent": 48, "daylight_through_a_10_nm_film_percent": 34, "width_of_hyperbolic_range_eV": null, "absorption_of_a_small_sphere_in_water_um2_per_um3": {"400 to 700 nm": 18, "700 to 1350 nm": 6.6}, "mean_interband_ε2_from_800_to_2500_nm": 32}, "ground_state": {"method": "r²SCAN", "program": "dft", "energy_above_hull_meV_per_atom": 141, "magnetic_order": "antiferromagnetic"}, "notes_on_the_results": {"notes": ["The free electrons' plasma energy is 3.08 eV (3.2 across c and 2.9 along c). The plasmon is given for light polarised across c, where the crystal conducts best. That polarisation's ε₁ first rises through zero at 1.47 eV, but with an ε₂ of 19 that is too damped to count as a plasmon. The lowest zero that is sharp, or has little loss, is the plasmon at 16.18 eV.", "For light polarised across c, the ε₂ of the transitions between bands is already over 1 at 0.3 eV, the lowest energy that is looked at, so no onset is given. A clear window, in which it stays under 1 just above the plasmon, is looked for only where the plasmon lies under 5 eV.", "At 633 nm, by axis, ε is 0.17 + 14i across c and 1.1 + 13i along c. Depending on the polarisation, the reflectance runs from 45 to 51%, a contrast of 6 points.", "The absorption of a small sphere of it in water has no strong, clear peak between 0.5 and 5 eV, but rises to 51 μm² per μm³ by 5 eV. The sphere's plasmon needs ε₁ near −3.5 and a small ε₂.", "From 4.43 eV to 5.55 eV, ε₁ is negative for one polarisation and positive for another, and that is the widest of several such stretches. But to count as hyperbolic it has to be larger in size than ε₂ in both, and no such range is 0.05 eV wide. Within that stretch it comes nearest at 4.67 eV, where ε is 1.3 + 9.7i across c and −2.7 + 9.8i along c.", "The order of its spins splits polarisations that the structure makes alike, so its contrast between polarisations and any hyperbolic range may owe something to that order, and aren't given as values.", "The remaining notes are on the crystal's structure and ground state.", "In its magnetic order, a distortion strains the crystal by up to 0.4%, which is averaged out in the structure that is given."]}, "run_times": {"this_property": ["r²SCAN single point with independent-particle optics (12 atoms, 600 k-points, 137 bands, k·p interpolation between the k-points, spin-polarised): 85 s on 16 vCPUs (AMD EPYC)."]}}